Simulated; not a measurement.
{"formula": "TiW", "space_group": "Fd-3m", "property": "vacancy", "of": {"defect": "Ti vacancy", "charge": 0}, "method": {"name": "r²SCAN supercell, relaxed in a fixed cell", "program": "dft", "known_error": "In 25 pure metals the vacancy's energy was 0.3 eV from the measured one on average and up to 1.1 eV off; no alloy or metallic compound was checked, and of magnetic compounds only two oxides, whose O vacancies were 0.3 and 0.9 eV too high."}, "notes": ["It is in a ferromagnetic supercell of 64 atoms that repeats every 11.0 Å.", "The values leave out spin–orbit coupling.", "The remaining notes are on the crystal's structure and ground state.", "r²SCAN can give a metal moments that are too large, or that the real one lacks, and can choose the wrong order."], "caution": "Some of these results are doubtful; see the notes after them.", "structure": {"origin_choice": 2, "cell": {"a": 6.366}, "sites": [["Ti", "8a", 0.125, 0.125, 0.125], ["W", "8b", 0.375, 0.375, 0.375]], "relaxed_in": "r²SCAN", "starting_structure": "an ordered model of a disordered alloy, made by putting other elements into a structure from the Materials Project or the Crystallography Open Database and relaxing it with the learned potential PET-OMat"}, "values": {"formation_energy_with_its_atom_put_in_its_element_eV": 2.41, "the_same_with_no_atom_moved_eV": 2.95, "element_as": "ω-Ti (space group P6/mmm, lower in r²SCAN than its usual form)", "change_of_net_moment_muB": -0.6}, "ground_state": {"method": "r²SCAN", "program": "dft", "energy_above_hull_meV_per_atom": 36, "magnetic_order": "ferromagnetic"}, "notes_on_the_results": {"notes": ["Relaxing moves the nearest atoms: 4 Ti by 0.28 Å inwards on average; 10 W by 0.01 Å outwards on average.", "A learned potential (PET-OMat) gave DFT its first guess, and found no other low minimum by pushing the atoms around this vacancy.", "The crystal lies above a mixture that has elemental Ti, so Ti's chemical potential in it may be above the element's, which would raise the energy by as much."]}, "run_times": {"this_property": ["The learned potential PET-OMat, relaxations of a supercell with a vacancy (63 atoms, 1 defect position): 24 s on 16 vCPUs (AMD EPYC).", "r²SCAN relaxation in a fixed cell, 2 runs (3×3×3 k-mesh, spin-polarised): 87 s (64 atoms, 3 steps) and 1.7 min (63 atoms, 5 steps) on 16 vCPUs (AMD EPYC).", "r²SCAN single point, 2 runs (4 atoms, spin-polarised): 5 s (432 k-points) and 11 s (3,456 k-points) on 4 vCPUs (AMD EPYC).", "r²SCAN single point, 2 runs (63 atoms, spin-polarised): 72 s (3×3×3 k-mesh) and 3.9 min (6×6×6 k-mesh) on 16 vCPUs (AMD EPYC).", "Together these used 2.3 vCPU-hours.", "Its runs, timed or not, include those on the perfect crystal, but not any shared ones behind its element's energy."]}}